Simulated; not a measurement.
{"formula": "K2In2As3", "space_group": "P2_1/c", "property": "electric field gradients and quadrupole couplings", "method": {"name": "r²SCAN+rVV10", "program": "dft", "known_error": "In our tests on 74 crystals, 83 quadrupole couplings of various elements lay typically 10% from the measured ones, and within 25% four times in five, though small ones can be far off."}, "notes": ["The gradients are for atoms at rest. Vzz is the tensor's principal value of largest size. A coupling is the size of eQVzz/h, for the isotope's tabulated quadrupole moment Q (Stone, IAEA, INDC(NDS)-0833, 2021). A site's number counts its element's sites in the structure's order.", "Spin–orbit coupling is left out, which can move the gradients at and beside In. In our tests it moved some heavy elements' by next to nothing, and Bi's in Bi₂Se₃ by over half.", "The remaining notes are on the crystal's structure and ground state.", "The gap in r²SCAN+rVV10 is typically 20 to 30% too narrow, by our tests."], "caution": "Some of these results are doubtful; see the notes after them.", "values": {"sites": {"K1": {"Vzz_1e21_V_per_m2": -2.45, "asymmetry": 0.37, "isotope": "39K", "quadrupole_coupling_size_MHz": 3.57, "highest_NQR_line_MHz": 1.83}, "K2": {"Vzz_1e21_V_per_m2": -1.4, "asymmetry": 0.51, "isotope": "39K", "quadrupole_coupling_size_MHz": 2.05, "highest_NQR_line_MHz": 1.07}, "K3": {"Vzz_1e21_V_per_m2": -1.54, "asymmetry": 0.57, "isotope": "39K", "quadrupole_coupling_size_MHz": 2.24, "highest_NQR_line_MHz": 1.18}, "K4": {"Vzz_1e21_V_per_m2": 1.44, "asymmetry": 0.91, "isotope": "39K", "quadrupole_coupling_size_MHz": 2.09, "highest_NQR_line_MHz": 1.18}, "In1": {"Vzz_1e21_V_per_m2": -3.39, "asymmetry": 0.67, "isotope": "115In", "quadrupole_coupling_size_MHz": 63.3, "highest_NQR_line_MHz": 10.2}, "In2": {"Vzz_1e21_V_per_m2": 7.19, "asymmetry": 0.58, "isotope": "115In", "quadrupole_coupling_size_MHz": 134, "highest_NQR_line_MHz": 21.7}, "In3": {"Vzz_1e21_V_per_m2": -4.3, "asymmetry": 0.9, "isotope": "115In", "quadrupole_coupling_size_MHz": 80.2, "highest_NQR_line_MHz": 12.5}, "In4": {"Vzz_1e21_V_per_m2": 3.94, "asymmetry": 0.69, "isotope": "115In", "quadrupole_coupling_size_MHz": 73.5, "highest_NQR_line_MHz": 11.8}, "As1": {"Vzz_1e21_V_per_m2": -7.28, "asymmetry": 0.68, "Vzz_axis": "at 54° to its shortest bond (to In)", "isotope": "75As", "quadrupole_coupling_size_MHz": 54.7, "highest_NQR_line_MHz": 29.4}, "As2": {"Vzz_1e21_V_per_m2": 4.65, "asymmetry": 0.6, "Vzz_axis": "at 43° to its shortest bond (to In)", "isotope": "75As", "quadrupole_coupling_size_MHz": 35.0, "highest_NQR_line_MHz": 18.5}, "As3": {"Vzz_1e21_V_per_m2": 20.7, "asymmetry": 0.3, "Vzz_axis": "towards a neighbouring As", "isotope": "75As", "quadrupole_coupling_size_MHz": 155, "highest_NQR_line_MHz": 78.8}, "As4": {"Vzz_1e21_V_per_m2": 22.4, "asymmetry": 0.13, "Vzz_axis": "towards a neighbouring As", "isotope": "75As", "quadrupole_coupling_size_MHz": 168, "highest_NQR_line_MHz": 84.5}, "As5": {"Vzz_1e21_V_per_m2": -3.56, "asymmetry": 0.95, "Vzz_axis": "at 31° to its shortest bond (to In)", "isotope": "75As", "quadrupole_coupling_size_MHz": 26.7, "highest_NQR_line_MHz": 15.3}, "As6": {"Vzz_1e21_V_per_m2": -8.76, "asymmetry": 0.18, "Vzz_axis": "at 63° to its shortest bond (to In)", "isotope": "75As", "quadrupole_coupling_size_MHz": 65.9, "highest_NQR_line_MHz": 33.1}}}, "structure": {"cell": {"a": 14.395, "b": 7.121, "c": 15.781, "beta": 90.41}, "sites": [["K", "4e", 0.0621, 0.0807, 0.0906], ["K", "4e", 0.1565, 0.5621, 0.0233], ["K", "4e", 0.3579, 0.0402, 0.0084], ["K", "4e", 0.417, 0.5477, 0.1074], ["In", "4e", 0.0897, 0.7485, 0.2584], ["In", "4e", 0.1825, 0.2302, 0.3328], ["In", "4e", 0.3162, 0.7467, 0.3245], ["In", "4e", 0.4082, 0.2156, 0.27], ["As", "4e", 0.0216, 0.0446, 0.343], ["As", "4e", 0.1663, 0.5713, 0.3932], ["As", "4e", 0.2463, 0.6447, 0.672], ["As", "4e", 0.2512, 0.2048, 0.1767], ["As", "4e", 0.3375, 0.0609, 0.41], ["As", "4e", 0.4711, 0.5424, 0.3294]], "relaxed_in": "r²SCAN+rVV10", "starting_structure": "a measured one from the Crystallography Open Database"}, "ground_state": {"method": "r²SCAN+rVV10", "program": "dft", "energy_above_hull_meV_per_atom": 0, "magnetic_order": "none"}, "notes_on_the_results": {"notes": ["By Löwdin's projections, As3's p orbital along the axis of Vzz holds 1.00 electrons, and the two across it 1.41 each on average; As4's p orbital along the axis of Vzz holds 1.00 electrons, and the two across it 1.41 each on average; As6's p orbital along the axis of Vzz holds 1.50 electrons, and the two across it 1.23 each on average. These counts move charge from anions to cations, so they compare only between sites with like neighbours, and to about 0.03 electron. In our tests such counts followed large changes of a gradient, but not always those of about 10%.", "Where the asymmetry is near 1, Vzz's sign and axis say little."]}, "run_times": {"this_property": ["r²SCAN+rVV10 single point with electric field gradients (56 atoms, 36 k-points): 2.4 min on 16 vCPUs (Intel Xeon).", "r²SCAN+rVV10 single point (56 atoms, 36 k-points): 3.2 min on 16 vCPUs (Intel Xeon).", "Together these used 89 vCPU-minutes."]}}